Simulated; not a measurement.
{"formula": "NdSeF", "space_group": "P4/nmm", "property": "elastic stiffness", "method": {"name": "r²SCAN, from the stresses under strains of about 1% with the atoms relaxed, at 0 K", "program": "our DFT code", "known_error": "In our tests of r²SCAN on semiconductors and insulators without moments, the bulk modulus was typically 6% from the measured one (167 crystals), and the shear modulus 4%, mostly too high (57)."}, "notes": ["The constants are the independent ones, in Voigt's notation, with x along a and y in the plane of a and b.", "The first three moduli are a polycrystal's, as Hill's means of Reuss's and Voigt's bounds, and they give the sound speeds and the Debye temperature. The hydrostatic bulk modulus is a single crystal's, in the limit of zero pressure. The minimum conductivity is Cahill's estimate of what vibrations alone would carry in the same solid fully disordered, at high temperature, and isn't the crystal's.", "An elastically stable crystal can still have unstable vibrations.", "With 4f held in the core, any softening from those electrons' order or their response to a strain is left out. In our tests on 19 such crystals of trivalent lanthanides, eight of them elements, the bulk modulus was typically 4% from the measured one.", "The remaining notes are on the crystal's structure and ground state.", "Nd is calculated as trivalent, with its 4f electrons held in the core, so their moment and levels are left out. Its PAW file is pslibrary's, regenerated with an added f projector that was set by agreement with VASP.", "The gap in r²SCAN is typically 20 to 30% too narrow, by our tests."], "caution": "The crystal's structure or ground state is in some doubt; see the notes after the results.", "values": {"bulk_modulus_GPa": 95.2, "shear_modulus_GPa": 48.5, "young_modulus_GPa": 124, "poisson_ratio": 0.28, "elastically_stable": true, "elastic_constants_GPa": {"C11": 158, "C12": 64.8, "C13": 70.5, "C33": 131, "C44": 51.2, "C66": 65.4}, "density_g_per_cm3": 6.88, "hydrostatic_bulk_modulus_GPa": 94.9, "bulk_modulus_bounds_GPa": [94.9, 95.4], "shear_modulus_bounds_GPa": [47.4, 49.6], "universal_anisotropy_index": 0.24, "bulk_over_shear_modulus": 1.96, "young_moduli_along_x_y_z_GPa": [114, 114, 86.6], "linear_compressibilities_along_x_y_z_per_TPa": [3.15, 3.15, 4.23], "longitudinal_sound_speed_km_per_s": 4.82, "transverse_sound_speed_km_per_s": 2.66, "mean_sound_speed_km_per_s": 2.96, "debye_temperature_K": 327, "minimum_lattice_thermal_conductivity_W_per_m_K": 0.78}, "structure": {"origin_choice": 2, "cell": {"a": 4.042, "c": 7.156}, "sites": [["Nd", "2c", 0.25, 0.25, 0.2168], ["Se", "2c", 0.25, 0.25, 0.6474], ["F", "2a", 0.75, 0.25, 0]], "relaxed_in": "r²SCAN", "starting_structure": "a calculated one from the Materials Project"}, "ground_state": {"method": "r²SCAN", "program": "our DFT code", "energy_above_hull_meV_per_atom": 0, "magnetic_order_without_4f_moments": "none"}, "notes_on_the_results": {"notes": ["The remaining notes are on the crystal's structure and ground state.", "Only estimates put some other structures of this formula higher, so one may still be lower. They rest partly on a stored DFT result in VASP's r²SCAN+rVV10, shifted by a fit to the scale of our DFT code's r²SCAN, and partly on a structure that a learned potential relaxed, and DFT didn't."]}, "run_times": {"this_property": ["Our DFT code, r²SCAN relaxation in a fixed cell for the elastic constants, 4 runs (6 atoms, 150 k-points, 4 steps): 16 to 17 s each on 4 vCPUs (AMD EPYC), summing to 65 s."]}}